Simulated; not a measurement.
{"formula": "Ag3SbBr2Cl6", "space_group": "C2/m", "property": "spin–orbit splittings at the band edges", "method": {"name": "r²SCAN with spin–orbit coupling", "program": "dft", "known_error": "In our tests on 11 semiconductors with no atom heavier than tellurium, r²SCAN's split-off energies were typically 5% under the measured ones (in Carrier and Wei, arXiv:cond-mat/0403409), while its gaps are usually too narrow, and its spin splittings have had only one test against measurement (Sakano et al., arXiv:1205.3005)."}, "notes": ["The bands, and so the gap, were made self-consistent with spin–orbit coupling, with no atom moved.", "The crystal has an inversion, which with time reversal keeps every level twofold, so no band's spins are split.", "Coordinates of k are in the reciprocal axes of the conventional cell.", "The remaining notes are on the crystal's structure and ground state.", "r²SCAN+rVV10 puts Cu's and Ag's filled d levels too high, so such a compound's gap is typically 1 to 2 eV too narrow, and can close."], "caution": "The crystal's structure or ground state is in some doubt; see the notes after the results.", "structure": {"cell": {"a": 13.809, "b": 7.628, "c": 5.827, "beta": 94.67}, "sites": [["Ag", "2a", 0, 0, 0], ["Ag", "4f", 0.25, 0.25, 0.5], ["Sb", "2d", 0, 0.5, 0.5], ["Br", "4i", 0.178, 0, 0.2005], ["Cl", "4i", 0.3648, 0, 0.744], ["Cl", "8j", 0.0773, 0.2717, 0.7401]], "relaxed_in": "r²SCAN+rVV10", "starting_structure": "a calculated one from the Alexandria database"}, "values": {"r²SCAN_gap_without_the_coupling_eV": 0.42, "r²SCAN_gap_with_the_coupling_eV": 0.42, "valence_top_at": "zone-boundary point k = (0.5, 0.5, 0)", "conduction_bottom_at": "zone-boundary point k = (1, 0, −0.5)", "valence_spin_splitting_meV": 0, "valence_spin_splitting_coefficient_α_eV_Å": 0, "conduction_spin_splitting_meV": 0, "conduction_spin_splitting_coefficient_α_eV_Å": 0}, "ground_state": {"method": "r²SCAN+rVV10", "program": "dft", "energy_above_hull_meV_per_atom": 43, "magnetic_order": "none"}, "notes_on_the_results": {"notes": ["Without the coupling, neither edge is a threefold level that lies clear of the other bands, so no split-off energy is given.", "The remaining notes are on the crystal's structure and ground state.", "The crystal's relaxation moved far from the starting structure."]}, "run_times": {"this_property": ["r²SCAN single point, 2 runs (12 atoms): 6 s (30 k-points) and 40 s (147 k-points) on 4 vCPUs (Intel Xeon).", "r²SCAN single point with band energies (12 atoms, 80 k-points, bands at 114 k-points): 24 s on 16 vCPUs (Intel Xeon).", "r²SCAN single point with band energies (12 atoms, 80 k-points, bands at 13 k-points): 13 s on 4 vCPUs (Intel Xeon).", "r²SCAN+SOC single point with band energies (12 atoms, 48 k-points, with a search for the band edges over many further k-points): 30 s on 16 vCPUs (Intel Xeon).", "Together these used 18 vCPU-minutes."]}}